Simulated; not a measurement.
{"formula": "Nb2VW3Mo6", "space_group": "Immm", "property": "plasma frequency and Fermi velocity", "method": {"name": "r²SCAN", "program": "The DFT code and BoltzTraP2 26.3.1", "known_error": "In our tests on 28 metals, its plasma frequencies missed the measured ones by 13% in the median and were mostly too high, most of all in the magnets Fe and FeSn, at 1.7 and 2.6 times the measured."}, "notes": ["The sums over the Fermi surface are at 300 K, without spin–orbit coupling. The plasma frequency is Drude's, unscreened. All electrons are taken to have one mean free path λ, which isn't calculated. Correlations that make electrons heavier are left out."], "caution": "Some of these results are doubtful; see the notes after them.", "structure": {"cell": {"a": 4.483, "b": 8.942, "c": 9.482}, "sites": [["Nb", "4i", 0, 0, 0.3316], ["V", "2a", 0, 0, 0], ["W", "2d", 0.5, 0, 0.5], ["W", "4j", 0.5, 0, 0.1629], ["Mo", "4h", 0, 0.2543, 0.5], ["Mo", "8l", 0, 0.2498, 0.1653]], "relaxed_in": "r²SCAN", "starting_structure": "a calculated one from the Alexandria database"}, "values": {"plasma_frequency_eV": 6.65, "rms_fermi_velocity_1e5_m_per_s": 8.04, "resistivity_times_mean_free_path_1e-16_ohm_m2": 9.49, "lowest_plasma_frequency_eV": 6.46, "highest_plasma_frequency_eV": 6.85, "resistivity_times_mean_free_path_along_best_axis_1e-16_ohm_m2": 8.82, "resistivity_times_mean_free_path_along_worst_axis_1e-16_ohm_m2": 10.5}, "ground_state": {"method": "r²SCAN", "program": "dft", "energy_above_hull_meV_per_atom": 39, "magnetic_order": "none"}, "notes_on_the_results": {"notes": ["The plasma frequency is 6.85 eV along a, 6.63 along c and 6.46 along b, with a root mean square of 6.65. On their own k-mesh, these sums have 0.41 states per eV and atom at the Fermi level.", "The resistivity times λ is 8.82 × 10⁻¹⁶ Ω m² along a, 9.27 along c and 10.5 along b, with a harmonic mean of 9.49.", "A check of the slopes at some points suggests that the interpolation makes the plasma frequency about 5% too low."]}, "run_times": {"this_property": ["r²SCAN single point with band energies, 23 runs (12 atoms, 288 k-points): from 14 s (bands at 192 k-points) to 52 s (bands at 1,079 k-points) on 16 vCPUs (AMD EPYC), summing to 14 min.", "BoltzTraP2, band interpolation and Boltzmann transport, 4 runs (12 atoms): from 6 s (8 bands, 78 irreducible k-points) to 17 s (9 bands, 1,319 irreducible k-points) on 4 vCPUs (AMD EPYC), summing to 46 s.", "BoltzTraP2, band interpolation and Boltzmann transport, 2 runs (12 atoms, 9 bands): 56 s (3,872 irreducible k-points) and 6.3 min (9,708 irreducible k-points) on 32 vCPUs (AMD EPYC).", "Together these used 7.6 vCPU-hours."]}}